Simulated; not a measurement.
{"formula": "Ti3Sn2O10", "space_group": "Cmm2", "property": "vacancy", "of": {"defect": "Sn vacancy", "site": ["Sn", "2b", 0, 0.5, 0.4926], "charge": 0}, "method": {"name": "r²SCAN supercell, relaxed in a fixed cell", "program": "dft", "known_error": "In 25 pure metals the vacancy's energy was 0.3 eV from the measured one on average and up to 1.1 eV off, and five vacancies other than O's in compounds with a gap were 0.2 to 1.1 eV too low; no alloy or metallic compound was checked, and of magnetic compounds only two oxides, whose O vacancies were 0.3 and 0.9 eV too high."}, "notes": ["Those differ slightly, which adds to the error of any difference between the runs, and can by itself fail a check.", "It is in a supercell of 120 atoms that repeats every 9.3 Å.", "In the compound the chemical potential of Sn is at most its element's, and wherever it is lower, the vacancy costs less by as much.", "Only the neutral defect was calculated, though in a crystal with a gap a charged one may cost less.", "An element's sites are numbered in the order in which the structure lists them.", "The values leave out spin–orbit coupling.", "The remaining notes are on the crystal's structure and ground state.", "The gap in r²SCAN is typically 20 to 30% too narrow, by our tests."], "caution": "Some of these results are doubtful; see the notes after them.", "values": {"formation_energy_with_its_atom_put_in_its_element_eV": 9.49, "the_same_with_no_atom_moved_eV": 12.77, "element_as": "grey Sn (space group Fd-3m)", "change_of_net_moment_muB": 2.0}, "structure": {"cell": {"a": 6.591, "b": 6.597, "c": 15.296}, "sites": [["Ti", "2a", 0, 0, 0], ["Ti", "2a", 0, 0, 0.192], ["Ti", "2a", 0, 0, 0.3916], ["Ti", "2a", 0, 0, 0.591], ["Ti", "2b", 0, 0.5, 0.0917], ["Ti", "2b", 0, 0.5, 0.6894], ["Sn", "2a", 0, 0, 0.791], ["Sn", "2b", 0, 0.5, 0.2893], ["Sn", "2b", 0, 0.5, 0.4926], ["Sn", "2b", 0, 0.5, 0.8946], ["O", "4d", 0.297, 0, 0.3909], ["O", "4d", 0.2999, 0, 0.1869], ["O", "4d", 0.2999, 0, 0.5951], ["O", "4d", 0.3011, 0, 0.9993], ["O", "4d", 0.3088, 0, 0.7879], ["O", "4e", 0, 0.1876, 0.2906], ["O", "4e", 0, 0.1877, 0.4907], ["O", "4e", 0, 0.1913, 0.8978], ["O", "4e", 0, 0.1941, 0.0935], ["O", "4e", 0, 0.1994, 0.6858]], "relaxed_in": "r²SCAN", "starting_structure": "a calculated one from the Materials Project"}, "ground_state": {"method": "r²SCAN", "program": "dft", "energy_above_hull_meV_per_atom": 36, "magnetic_order": "none"}, "notes_on_the_results": {"notes": ["Of the sites that DFT relaxed, the cheapest is Sn3.", "Relaxing moves the nearest atoms: 6 O by between 0.97 Å inwards and 0.17 Å outwards. That counts only the distance from the site, and the whole move is up to 1.47 Å. The distances that shorten by 0.4 Å or more, to under 3.6 Å, are 1 O–O from 2.89 to 1.23 Å, 1 O–Ti from 4.17 to 3.23 Å, 1 O–Sn from 3.71 to 2.99 Å, 1 O–Ti from 4.18 to 3.38 Å, 1 O–O from 2.92 to 2.36 Å, 1 O–O from 3.40 to 2.80 Å and 2 more, which may include new bonds.", "The crystal's gap in r²SCAN is 2.20 eV, and the vacancy leaves 1.0 empty states in it, about 0.7 eV above the valence band, and 1.0 empty states in it, about 1.1 eV above the valence band.", "Many real oxides, nitrides and halides trap a hole on one or two anions beside a cation's vacancy, and a functional without exact exchange tends to spread it. So such a vacancy's empty levels may lie much deeper in the gap, and nothing here shows that it is a shallow acceptor.", "The vacancy is set against the supercell relaxed without it, which lies 0.04 eV under the undistorted crystal. A learned potential (PET-OMat) gave DFT its first guesses. It also pushed the atoms around this vacancy to look for other minima, and the lowest that it reached in that way led DFT to a higher form. 27 further starting structures for DFT, on three of the sites, had a new bond or two between the vacancy's anions, or one anion moved into the empty site. One of the first kind gave the lowest form. Its lead over the other forms may include the crystal's own gain. Such a starting structure might lower another site too. Also relaxed: Sn2 from a starting structure with bonded anions, 0.02 eV higher (its largest move is O's 1.48 Å and its shortest new contact is O–O at 1.23 Å); Sn2 from a starting structure with an anion in the empty site, 0.13 eV higher (its largest move is O's 1.94 Å, its shortest new contact is O–O at 1.42 Å and its highest filled level lies about 0.5 eV above the valence band); Sn3 from a starting structure with an anion in the empty site, 0.16 eV higher (its largest move is O's 1.61 Å, its shortest new contact is O–O at 1.42 Å and its highest filled level lies about 0.4 eV above the valence band); Sn3 from a starting structure with an anion in the empty site, 0.21 eV higher; Sn3 from a pushed guess, 0.25 eV higher; Sn2 from a pushed guess, 0.33 eV higher; Sn2 from a starting structure with an anion in the empty site, 0.36 eV higher; Sn3 from a starting structure with bonded anions, 0.37 eV higher; Sn3 from a starting structure with an anion in the empty site, 0.38 eV higher; Sn4 from a starting structure with an anion in the empty site, 0.38 eV higher; Sn4 from a pushed guess, 0.43 eV higher; Sn2 from a starting structure with an anion in the empty site, 0.45 eV higher; and 18 more."]}, "run_times": {"this_property": ["The learned potential PET-OMat, relaxations of a supercell with a vacancy (119 atoms, 4 defect positions): 2.7 min on 16 vCPUs (Intel Xeon).", "r²SCAN relaxation in a fixed cell, 51 runs (4 k-points): from 23 s (119 atoms, 10 steps) to 5.0 min (119 atoms, spin-polarised, 13 steps) on 16 vCPUs, summing to 88 min.", "r²SCAN single point, 76 runs: from 16 s (119 atoms, 4 k-points, spin-polarised) to 5.3 min (119 atoms, 16 k-points, spin-polarised) on 16 vCPUs, summing to 81 min.", "r²SCAN single point (30 atoms, 64 k-points): 25 s on 4 vCPUs (AMD EPYC 9R45).", "r²SCAN single point (30 atoms, 16 k-points): 11 s on 4 vCPUs (Intel Xeon 6975P-C).", "r²SCAN single point, 18 runs (119 atoms, 4 k-points, spin-polarised): 86 s to 8.2 min each on 16 vCPUs, summing to 71 min.", "Together these used 65 vCPU-hours.", "Its runs, timed or not, include those on the perfect crystal, but not any shared ones behind its element's energy."]}}